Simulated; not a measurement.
{"formula": "Cs2IrO2Cl4", "space_group": "I4/mmm", "property": "effective masses", "method": {"name": "r²SCAN+rVV10 without spin–orbit coupling or phonons, as the bare bands' conductivity masses, averaged over each edge's carriers at 300 K", "program": "The DFT code and BoltzTraP2 26.3.1"}, "notes": ["A carrier's mass is the harmonic mean over directions.", "The distance to the next band is the least at one k-point, among the states within 0.1 eV of the edge.", "The masses are averaged over magnetic domains.", "A density-of-states mass is that of one band with both spins which would hold as many carriers.", "Spin–orbit coupling on its heavy atoms can change the masses markedly.", "The moments are held in their order, which a real crystal may have lost at 300 K. Another order, even of nearly the same energy, can halve or double a heavy mass.", "Coordinates of k are in the reciprocal axes of the conventional cell.", "The remaining notes are on the crystal's structure and ground state.", "r²SCAN+rVV10 can choose the wrong magnetic order, or give one to a crystal that really has none."], "caution": "Some of these results are doubtful; see the notes after them.", "values": {"electron_mass_mₑ": 11, "electron_masses_by_direction_mₑ": {"in the ab plane": 10, "along c": 13}, "electron_density_of_states_mass_mₑ": 4.7, "effective_density_of_conduction_states_at_300_K_per_cm3": 2.6e+20, "conduction_bottom_at": "zone-boundary point k = (0.5, 0.5, 0)", "distance_to_the_next_conduction_band_of_its_spin_eV": 0.64, "distance_to_the_conduction_bottom_of_the_other_spin_eV": 0.27, "hole_mass_mₑ": 24, "hole_masses_by_direction_mₑ": {"in the ab plane": 20, "along c": 36}, "hole_density_of_states_mass_mₑ": 11, "effective_density_of_valence_states_at_300_K_per_cm3": 9.3e+20, "valence_top_at": "zone-boundary point k = (0, 0, 1)", "distance_to_the_next_valence_band_of_its_spin_eV": 0.96, "distance_to_the_valence_top_of_the_other_spin_eV": 0.95}, "structure": {"cell": {"a": 6.897, "c": 10.204}, "sites": [["Cs", "4d", 0, 0.5, 0.25], ["Ir", "2a", 0, 0, 0], ["O", "4e", 0, 0, 0.1753], ["Cl", "8h", 0.2429, 0.2429, 0]], "relaxed_in": "r²SCAN+rVV10", "starting_structure": "a calculated one from the Alexandria database"}, "ground_state": {"method": "r²SCAN+rVV10", "program": "dft", "energy_above_hull_meV_per_atom": 102, "magnetic_order": "ferromagnetic", "kind_of_order_is_decided_in_this_method": false}, "notes_on_the_results": {"notes": ["The gap of these bands, 0.25 eV, is well under HSE06's, 1.67, so their edges may be other states than the real ones, or have other shapes.", "The remaining notes are on the crystal's structure and ground state.", "The magnetic order is undecided, since the lowest states are too close to rank with confidence.", "A distortion to a lower symmetry strains the crystal by up to 1.0% and shifts atoms by up to 0.02 Å, which is averaged out in the structure that is given.", "In r²SCAN+rVV10, a gap as narrow as this crystal's is often half the real one, or less."], "on_the_method": {"known_error": "We have no test on magnets or on bands as narrow as its electrons' and holes', whose masses depend strongly on the functional, and whose real carriers often hop as small polarons."}}, "run_times": {"this_property": ["r²SCAN+rVV10 single point with band energies, 4 runs (9 atoms, 6×6×6 k-mesh, spin-polarised): from 15 s (bands at 46 k-points) to 47 s (bands at 320 k-points) on 16 vCPUs (Intel Xeon), summing to 1.8 min.", "BoltzTraP2, band interpolation and Boltzmann transport (9 atoms, 3 bands, 118 irreducible k-points): 5 s on 4 vCPUs (AMD EPYC).", "Together these used 29 vCPU-minutes."]}}